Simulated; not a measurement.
{"formula": "Sc3MgZr2", "space_group": "P4/mmm", "property": "plasma frequency and Fermi velocity", "method": {"name": "r²SCAN", "program": "The DFT code and BoltzTraP2 26.3.1", "known_error": "In our tests on 28 metals, its plasma frequencies missed the measured ones by 13% in the median and were mostly too high, most of all in the magnets Fe and FeSn, at 1.7 and 2.6 times the measured."}, "notes": ["BoltzTraP2 interpolated the bands from 900 irreducible k-points. The sums over the Fermi surface are at 300 K, without spin–orbit coupling. The plasma frequency is Drude's, unscreened. All electrons are taken to have one mean free path λ, which isn't calculated. Correlations that make electrons heavier are left out."], "values": {"plasma_frequency_eV": 3.08, "rms_fermi_velocity_1e5_m_per_s": 2.77, "resistivity_times_mean_free_path_1e-16_ohm_m2": 15.8, "lowest_plasma_frequency_eV": 2.0, "highest_plasma_frequency_eV": 3.5, "resistivity_times_mean_free_path_along_best_axis_1e-16_ohm_m2": 12.6, "resistivity_times_mean_free_path_along_worst_axis_1e-16_ohm_m2": 31.9}, "structure": {"cell": {"a": 3.252, "c": 13.495}, "sites": [["Sc", "1a", 0, 0, 0], ["Sc", "2g", 0, 0, 0.3309], ["Mg", "1d", 0.5, 0.5, 0.5], ["Zr", "2h", 0.5, 0.5, 0.1707]], "relaxed_in": "r²SCAN", "starting_structure": "a calculated one from the Alexandria database"}, "ground_state": {"method": "r²SCAN", "program": "dft", "energy_above_hull_meV_per_atom": 21, "magnetic_order": "none"}, "notes_on_the_results": {"notes": ["The plasma frequency is 3.50 eV in the ab plane and 2.00 along c, with a root mean square of 3.08. On their own k-mesh, these sums have 1.12 states per eV and atom at the Fermi level.", "The resistivity times λ is 12.6 × 10⁻¹⁶ Ω m² in the ab plane and 31.9 along c, with a harmonic mean of 15.8."]}, "run_times": {"this_property": ["r²SCAN single point with band energies, 2 runs (6 atoms, 288 k-points): 13 s (bands at 70 k-points) and 17 s (bands at 156 k-points) on 4 vCPUs (AMD EPYC).", "r²SCAN single point with band energies, 5 runs (6 atoms, 288 k-points): from 6 s (bands at 320 k-points) to 14 s (bands at 900 k-points) on 16 vCPUs (AMD EPYC), summing to 48 s.", "BoltzTraP2, band interpolation and Boltzmann transport, 4 runs (6 atoms, 7 bands): from 4 s (70 irreducible k-points) to 11 s (900 irreducible k-points) on 4 vCPUs (AMD EPYC), summing to 23 s.", "Together these used 16 vCPU-minutes."]}}